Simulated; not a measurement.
{"material": "amorphous Sb₃₂Ge₁₃Te₅₅", "nominal_atomic_percent": {"Ge": 13.0, "Sb": 32.0, "Te": 55.0}, "how_its_cells_were_made": "A learned potential (a NEP) cooled 6 melts of about 100 atoms (starting temperature 1200 K) at 0.7 to 6.3 K/ps, under 0.3 GPa, and another, PET-MAD, annealed them. VASP, in r²SCAN+rVV10 without spin, then relaxed each glass's atoms and volume at 0 K. The melts were cooled under a load, which was chosen to bring six trial glasses near their measured densities. So fast a quench leaves more disorder than a real glass has, and the composition may really crystallise or unmix.", "cell": "Number 5 of 6. One cell's values scatter about the glass's.", "atoms_in_the_cell": {"Ge": 13, "Sb": 32, "Te": 55}, "structure": {"method": "A learned potential's quench, last relaxed in r²SCAN+rVV10 by our DFT code.", "cubic_cell_side_angstrom": 15.136, "positions_angstrom": {"Ge": [[12.83, 4.75, 4.15], [10.56, 13.84, 7.16], [12.94, 1.61, 9.68], [12.58, 7.82, 7.21], [1.81, 9.63, 3.92], [6.73, 0.36, 12.62], [4.25, 1.55, 15.13], [7.21, 5.44, 1.28], [1.07, 7.23, 6.54], [6.19, 12.26, 14.11], [3.9, 1.98, 4.06], [8.18, 13.04, 7.45], [12.98, 2.37, 13.46]], "Sb": [[4.03, 12.42, 8.29], [3.21, 5.57, 9.49], [6.98, 1.11, 6.67], [5.34, 11.04, 6.04], [6.16, 4.73, 5.87], [2.96, 11.69, 11.87], [1.9, 1.65, 7.79], [9.59, 5.73, 6.83], [11.86, 9.19, 14.73], [0.23, 13.06, 9.51], [12.88, 12.71, 3.85], [14.41, 12.53, 14.58], [10.31, 7.38, 2.89], [9.07, 2.13, 11.58], [1.29, 2.02, 11.71], [5.25, 8.95, 1.52], [10.22, 2.35, 1.47], [13.0, 5.24, 14.97], [1.23, 13.45, 5.47], [6.75, 7.43, 10.81], [1.17, 8.95, 14.45], [12.67, 11.89, 9.75], [9.52, 12.59, 0.73], [9.52, 8.47, 13.21], [7.8, 3.71, 13.68], [7.83, 3.89, 9.63], [3.96, 5.31, 13.88], [7.16, 10.36, 10.71], [11.68, 0.05, 4.99], [1.25, 14.48, 1.99], [3.88, 5.88, 4.36], [0.99, 3.51, 1.87]], "Te": [[10.92, 0.85, 14.3], [3.05, 0.52, 10.09], [0.85, 7.26, 9.12], [13.17, 6.86, 2.25], [13.29, 7.42, 13.07], [14.69, 15.01, 7.52], [0.41, 10.54, 12.07], [11.99, 11.66, 13.36], [9.38, 2.57, 7.6], [9.28, 6.34, 10.1], [4.03, 9.9, 9.95], [2.65, 7.87, 1.93], [13.32, 8.95, 9.41], [10.33, 8.44, 6.08], [6.07, 7.18, 14.53], [1.07, 1.36, 0.03], [0.66, 5.21, 14.74], [9.55, 0.1, 3.17], [11.59, 3.5, 11.37], [3.82, 3.96, 2.05], [10.01, 10.02, 10.88], [8.13, 10.16, 15.06], [6.89, 7.27, 3.36], [1.52, 4.81, 5.65], [3.07, 7.1, 11.86], [8.28, 13.35, 12.77], [3.37, 11.82, 3.83], [13.21, 14.23, 1.48], [7.06, 13.08, 5.09], [14.75, 10.41, 1.24], [9.71, 6.1, 0.4], [0.57, 1.01, 4.1], [10.61, 11.23, 3.1], [12.27, 5.24, 7.65], [4.18, 0.01, 2.23], [14.08, 0.28, 11.85], [11.03, 14.57, 9.65], [6.62, 2.62, 4.0], [3.59, 14.78, 6.34], [10.06, 4.76, 4.1], [7.78, 10.46, 7.95], [1.38, 11.29, 7.59], [4.27, 14.53, 13.42], [11.99, 11.63, 7.06], [14.28, 8.54, 5.33], [5.03, 2.89, 7.76], [5.46, 3.72, 12.1], [6.67, 14.43, 9.07], [6.81, 12.97, 1.51], [12.89, 2.69, 2.35], [7.16, 1.37, 0.0], [5.47, 7.05, 8.34], [3.27, 8.5, 5.94], [3.54, 10.65, 14.49], [0.25, 3.57, 9.7]]}}, "density": {"method": "The volume that VASP's r²SCAN+rVV10 gave after the learned potential's quench.", "known_error": "It was about 4% under the measured density in 32 chalcogenide glasses and films.", "g_per_cm3": 5.68}, "thermal_conductivity": {"method": "Calculated by the harmonic theory of Allen and Feldman, in r²SCAN+rVV10 without spin, by our plane-wave PAW DFT code. That relaxed the cell's atoms again at its volume, to 0.003 eV/Å, and found its force constants by perturbation theory, at 300 eV and Γ. They were interpolated to 4×4×4 wavevectors, with the long-ranged forces of the Born charges. A mode's diffusivity sums its couplings to the others by the heat flux, and we gave that sum's delta function a Gaussian's standard deviation of 0.27 meV, which is four spacings of the lower half of the modes. The modes have Bose–Einstein statistics, and the structure is frozen at every temperature. Anharmonicity, the long free paths of sound waves, any electrons' heat and a film's interfaces are left out.", "known_error": "It usually reads low, and it failed its check on changes. For about 35 chalcogenide glasses and films at room temperature, it gave a median of about 0.75 of the measured value, and 0.6 to 1.15 for eight in ten. Most bulk selenides read about 0.7, as did Ge₂Sb₂Te₅, the best-measured film, while one laboratory's films and two Te-rich glasses mostly read high. It followed the changes among bulk Ge–Ga–Se glasses, but among like tellurides it did worse than assuming none. Other temperatures are unchecked, and many such glasses soften or crystallise below 600 K.", "at_300_k_w_per_m_k": 0.142, "along_x_y_and_z_at_300_k_w_per_m_k": [0.156, 0.131, 0.14], "by_temperature_w_per_m_k": {"100 K": 0.133, "150 K": 0.138, "200 K": 0.141, "250 K": 0.142, "300 K": 0.142, "400 K": 0.143, "500 K": 0.143, "600 K": 0.143}}, "dielectric_response": {"method": "Perturbation theory in r²SCAN+rVV10 by our DFT code, on one shifted k-point, with the ions' part from the harmonic modes at Γ. One soft mode can dominate that part in a cell.", "known_error": "These weren't checked against measurements, and defect levels in a quenched cell's gap can inflate them. In 99 chalcogenide cells the electronic constant was a median 6% above that of a method in VASP, and the static one 9%. In this cell, the program warned that the k-points may be too few for this response.", "electronic_dielectric_constant": 17.5, "static_dielectric_constant": 34.0, "mean_born_charges_e": {"Ge": 2.13, "Sb": 2.58, "Te": -2.0}}, "notes_on_the_results": {"remarks": ["5 of the 6 melts showed Bragg peaks at first, and ended amorphous only when cooled again, faster."]}, "run_times": ["r²SCAN+rVV10 relaxation, perturbation theory with a field and Allen–Feldman sums in our DFT code (100 atoms): 3,716 s on 16 vCPUs (AMD EPYC)."]}